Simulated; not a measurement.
{"formula": "Sr2CaBN3", "space_group": "P4/mmm", "property": "point defect", "of": {"defect": "N on B's site"}, "method": {"name": "r²SCAN supercell at one k-point, searched from several starting structures in PBEsol, relaxed in VASP, given its energies by single points in our DFT code, corrected for its size, and set against HSE06's band edges", "program": "VASP 6.6.1 for the supercells' structures, with our DFT code for their energies, our DFT code for the band edges and the permittivity, and pydefect 0.10.1 for the correction", "known_error": "This sort of defect wasn't checked systematically, but donors' levels deeper than 0.1 eV were 0.4 eV from measured ones on average, and anion vacancies' 0.6 eV; formation energies were 0.5 eV off for Schottky and Frenkel pairs, nearly all in halides, and a like calculation of neutral oxygen vacancies was 0.8 eV off. All those tests but the oxygen vacancies' had VASP's energies for the supercells, and not our DFT code's. The cells weren't relaxed again in our DFT code, which would usually change the energies only slightly. A capture's relaxation and emission peak are more sensitive to that."}, "notes": ["Charges from +2 to −2 were calculated, in a supercell of 56 atoms whose images lie 10.5 Å apart. There, at one mean-value k-point, away from Γ, VASP relaxed 14 defect structures with PBEsol, and then, with r²SCAN, the best at each charge that the defect held. A relaxation stops, often at its first step in the second functional, once it is predicted to gain under 4 meV more in the first or 8 meV in the second, and that gain is counted. One that runs out of steps may have up to 50 meV left. The size correction (after Kumagai and Oba) uses a static permittivity of 24 to 124 by axis.", "N₂ is taken as no richer than at 1000 K and 1 bar, and all else is at 0 K.", "Each charge's spin was chosen at a k-point that splits degenerate levels, and in PBEsol unless another came close there, so a higher one may be the true one. Only the nearest neighbours are listed, so longer bonds may be left out.", "The remaining notes are on the crystal's structure and ground state.", "The gap in r²SCAN is typically 20 to 30% too narrow, by our tests."], "caution": "Some of these results are doubtful; see the notes after them.", "values": {"host_band_gap_eV": 1.7, "stable_charges": [0, -1, -2], "further_charges_may_be_stable": true, "transition_levels": [{"charges": "0/-1", "above_valence_band_eV": 1.41, "below_conduction_band_eV": 0.29}, {"charges": "-1/-2", "above_valence_band_eV": 1.65, "below_conduction_band_eV": 0.05}], "formation_energy_with_fermi_level_at_valence_band_top_eV": {"0": 1.77, "-1": 3.17, "-2": 4.82}, "formation_energy_with_fermi_level_in_mid_gap_eV": 1.77, "growth_for_these_energies": {"favours_the_defect": "most", "chemical_potentials_from_elements_at_0_K_eV": {"N": -1.03, "B": -3.09}, "in_equilibrium_with": ["the phases into which the crystal would decompose, in its place", "N₂ gas at 1000 K and 1 bar", "solid Ca₃BN₃ from the Materials Project", "solid Ca₃N₂ from the Materials Project"]}, "opposite_growth": {"chemical_potentials_from_elements_at_0_K_eV": {"N": -1.73, "B": -2.1}, "in_equilibrium_with": ["the phases into which the crystal would decompose, in its place", "solid Sr₃BN₃ (structure by analogy)", "solid Sr₂N from the Materials Project", "solid Sr₃B₂N₄ from OQMD"], "adds_to_formation_energy_eV": 1.68}, "unpaired_electrons": {"0": 0, "-1": 1, "-2": 2}, "capture_of_a_carrier": {"charge_before": -1, "captures": "hole", "zero_phonon_line_eV": 1.41, "relaxation_energy_eV": null, "mean_phonon_energy_meV": null, "huang_rhys_factor": null, "classical_barrier_to_nonradiative_capture_eV": null, "emission_peak_if_radiative_eV": null, "emission_width_at_300_K_eV": null}}, "structure": {"cell": {"a": 3.716, "c": 8.379}, "sites": [["Sr", "2g", 0, 0, 0.2849], ["Ca", "1c", 0.5, 0.5, 0], ["B", "1d", 0.5, 0.5, 0.5], ["N", "1a", 0, 0, 0], ["N", "2h", 0.5, 0.5, 0.3392]], "relaxed_in": "r²SCAN", "starting_structure": "a calculated one, made by putting other elements into a structure from the Materials Project or the Crystallography Open Database and relaxing it with the learned potential PET-OMat"}, "ground_state": {"method": "r²SCAN", "program": "our DFT code", "energy_above_hull_meV_per_atom": 18, "magnetic_order": "none"}, "notes_on_the_results": {"notes": ["Aligned by the mean electrostatic potential, HSE06's valence-band top lies 0.41 eV below r²SCAN's, and its conduction-band bottom 0.04 eV above r²SCAN's, whose gap is 1.25 eV with the supercell's settings. Unless it is said below, a deep level stays put while those edges move, so its depth changes by that edge's shift.", "The formation energies and levels are from single points in our DFT code with r²SCAN, at the same k-point, on the structures that VASP relaxed: the perfect cell's and the defect's at charges of 0, −1 and −2. The elements' energies are our DFT code's too, as the chemical potentials are. The structures, the spins, the orbitals that decide which states count and the relaxation that follows a capture are VASP's. So are r²SCAN's own gap and band edges above.", "At a charge of 0, it has 2 N at 1.32 Å, where B had 2 N at 1.35 Å, and lies 0.6 Å off the site. At a charge of −1, with one unpaired electron and 66% of the atoms' spin on two N, it has 2 N at 1.41 Å, where B had 2 N at 1.35 Å, and lies 0.6 Å off the site. At a charge of −2, with two unpaired electrons and 78% of the atoms' spin on two N, it has 1 N at 1.28 Å, where B had 2 N at 1.35 Å (of which 1 N is now 2.86 Å away), and lies 0.8 Å off the site, and 2 N atoms have moved 0.6 to 0.7 Å away from the defect's site.", "These energies put the crystal 18 meV per atom above its competing phases of other formulas, which is within the functional's error, so it is taken as level with them, which narrows the chemical potentials' range or fixes them.", "At a charge of −1 the defect can capture a hole from the valence-band top, which frees 1.41 eV. The energy that the atoms then give to phonons is uncertain, since before they move the captured carrier may lie partly in a band, so it isn't given, and nor is what follows from it. Any error in HSE06's gap passes into these energies.", "That near the conduction-band bottom, and at so high a charge, (−1/−2) may not lie in the gap at all, given the error of the correction for the cell's size.", "By a count of its electrons it could be a donor, but no run at a positive charge gave a state that is counted. r²SCAN's valence band lies above HSE06's, and may cover a donor level. So any level near that band may be wrong, and a positive charge may be stable."]}, "run_times": {"this_property": ["Our DFT code, r²SCAN single point (7 atoms, 72 k-points): 5 s on 4 vCPUs (AMD EPYC).", "Our DFT code, HSE06 single point with band energies (7 atoms, 128 k-points, bands at 1 k-point): 24 s on 16 vCPUs (AMD EPYC).", "Our DFT code, r²SCAN single point with band energies (7 atoms, 216 k-points, bands at 4 k-points): 5 s on 4 vCPUs (AMD EPYC).", "Our DFT code, r²SCAN DFPT Γ-point phonons, permittivity and Born charges with their ground state (7 atoms, 196 k-points, further k-points of its own for the field's response): 16 s on 16 vCPUs (AMD EPYC).", "Our DFT code, r²SCAN DFPT Γ-point phonons with their ground state (7 atoms, 768 k-points): 27 s on 16 vCPUs (AMD EPYC).", "pydefect, finite-size charge corrections, 15 runs: 2 to 4 s each on 4 vCPUs (AMD EPYC), summing to 39 s.", "Our DFT code, r²SCAN single point, 4 runs (56 atoms, 1 k-point): from 16 s to 25 s (spin-polarised, charged cell) on 4 vCPUs (Intel Xeon), summing to 87 s.", "Its runs, timed or not, include those on the perfect crystal, and any on an element, but not those behind its hull of competing phases."]}}